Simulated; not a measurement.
{"formula": "Y2Fe5Ni3B2", "space_group": "P6mm", "property": "altermagnetism and spin splitting", "method": {"name": "r²SCAN", "program": "dft", "known_error": "Its classing of a given order agreed with a second analysis for all 137 antiferromagnets in our tests, so it is as sure as the calculated order and structure."}, "notes": ["In the calculated order, spins are parallel out to 2.54 Å, and opposed in all of the Fe2–Ni pairs at 2.92 Å and in none of the Fe1–Fe1 pairs at 2.94 Å. An element's sites are numbered as they come in the structure. The real crystal's pattern can be another.", "The remaining notes are on the crystal's structure and ground state.", "r²SCAN puts the magnetic metals Cr, Fe and Co too low in energy beside many of their compounds, so one that has been made can seem unstable, most of all where that element is among its competing phases.", "r²SCAN can give a metal moments that are too large, or that the real one lacks, and can choose the wrong order."], "structure": {"cell": {"a": 5.084, "c": 6.912}, "sites": [["Y", "1a", 0, 0, 0], ["Y", "1a", 0, 0, 0.4998], ["Fe", "2b", "1/3", "2/3", 0.0183], ["Fe", "3c", 0.5, 0, 0.7275], ["Ni", "3c", 0.5, 0, 0.3056], ["B", "2b", "1/3", "2/3", 0.5125]], "relaxed_in": "r²SCAN", "starting_structure": "a calculated one, made by putting other elements into a structure from the Materials Project or the Crystallography Open Database and relaxing it with the learned potential PET-OMat"}, "values": {"is_altermagnet": false, "largest_spin_moment_within_a_sphere_μB": 2.93}, "ground_state": {"method": "r²SCAN", "program": "dft", "energy_above_hull_meV_per_atom": 21, "magnetic_order": "antiferromagnetic"}, "notes_on_the_results": {"notes": ["It isn't an altermagnet, since a translation takes one spin's atoms to the other's, which makes the two spins' bands the same at every k-point. None of the orders that were searched is one."]}}